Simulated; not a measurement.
{"material": "amorphous SiO₂", "defect": "Cr in place of Si", "method": "These results are calculated by density functional theory, in the hybrid HSE06 unless a key names another functional. The film is modelled by 6 periodic cells, with no surface, which were chosen from 12 for a low energy, a wide gap and few dangling bonds. First the learned potential PET-MAD-S 1.6 quenched them from the melt at about 80 K/ps, with springs to keep hot anions from pairing. r²SCAN then aged each by keeping whichever of over 100 local disturbances lowered it, and r²SCAN+rVV10 relaxed it to zero stress. Plain r²SCAN then relaxed its atoms once more. Each site is a random Si atom of a cell. The film only relaxes about the defect, and isn't melted or annealed with it, so an impurity that was there during growth may be bonded otherwise. Our plane-wave PAW DFT code relaxed each charge at fixed volume and spin, first in r²SCAN (500 eV) from distorted starts and from the neighbouring charges' structures, and then in HSE06 (450 eV) from the best of those, at the k-point (¼, ¼, ¼), with Γ too for the band edges. Spin–orbit coupling and zero-point motion are left out. Charged cells have Kumagai and Oba's correction, and vertical levels that of Gake et al., both in our own code, with the film's dielectric constants from perturbation theory in r²SCAN, at Γ in one to three of its cells.", "known_error": "In our tests, mostly on vacancies, H and main-group guests in oxides and nitrides, a site's thermodynamic level in HSE06 moved by 0.05 eV in VASP at the same structures (root mean square), by 0.2 in a cell four times as large, and by 0.2 with 60% more starts, which moved a mean of six sites by 0.1. Most hardly moved, and a few by 1 eV or more. Those starts moved HSE06's vertical levels by 0.4 eV, and formation energies in both HSE06 and r²SCAN by 0.2, apart from two sites in Si₃N₄. Where we compared them, HSE06's gaps of such cells lay from about 1.5 eV under measured ones (SiO₂ and AlN) to about 1 over (Nb₂O₅), so whether a level near an edge is in a real film's gap isn't settled.", "check_against_measurements": "In HSE06, eleven vertical levels in amorphous oxides were 0.9 eV from measured absorption, photoemission and detrapping energies (root mean square), which misses our bar of 0.6, though an absorption also has the attraction that these leave out. The error in a change was 1.2 eV, against 2.1 for predicting none. HSE06's thermodynamic levels in two silicate glasses failed against redox potentials in melts: under 80% of pairs were in order, and changes were worse than predicting none. A melt compensates each charge and these cells don't, and the errors follow the defect's charge, by about 1 eV for each unit.", "warnings": ["Some of these results are doubtful; see the notes after them."], "definitions": "A level is the Fermi level at which two relaxed charges are equal in energy, whatever barrier lies between them. A vertical level keeps the atoms of its first charge, and has no attraction between electron and hole. Each method's edges are its own highest filled and lowest empty levels of the same cell with nothing added. They can be tail states, and they and the film's own traps can lie on the miscoordinated atoms that a fast quench leaves. U is the level at which a charge gains an electron less that at which it loses one. It is given only at sites where every carrier is on or beside the defect, and the spin on the Cr changes in both steps with no bond between anions made or broken, so its mean needn't be the difference of the mean levels. A carrier counts as spread if under about half of it lies in a sphere of 15 atoms' volume. So small a cell can't hold a shallow, hydrogen-like state. A state with no unpaired electron is spin-restricted. Each method has its own state of each charge, which is the lowest that it found, except that one with a spread carrier has to be 0.7 eV lower to count, and one with a carrier trapped elsewhere 0.5 eV. Charges that weren't tried can be lower, as the film itself can trap further carriers. A bond is any contact within 0.45 Å of the covalent radii's sum that no third atom bridges at over 80°. Formation energies have the Fermi level at the method's own valence edge, and exchange atoms with bcc Cr and Si. They leave out what the glass itself gained, where undoing the defect shows a gain. If the Cr held all the change, its formal valence would be the charge plus 4. An atom's spin or share is that in its Voronoi cell.", "charges_tried": ["+2", "+1", "0", "−1", "−2"], "site": "3 of 6", "place_angstrom": [5.29, 3.13, 0.09], "bonds_of_the_Si_that_was_there_in_r2scan": "O at 1.62, O at 1.63, O at 1.63, O at 1.63 Å", "the_host_cells_atoms_by_number_of_bonds_in_r2scan": {"O": {"2": 72}, "Si": {"4": 36}}, "structure_before_relaxing_made_from_the_r2scan_host": {"lattice_angstrom": [[11.573, 0.278, -0.173], [0.278, 11.647, -0.398], [-0.173, -0.398, 12.012]], "positions_angstrom": {"O1": [11.55, 1.8, 0.83], "O2": [6.22, 11.76, 7.34], "O3": [9.06, 4.94, 7.55], "O4": [9.46, 1.67, 4.5], "O5": [2.82, 9.29, 10.07], "O6": [7.83, 0.16, 9.58], "O7": [5.97, 9.45, 3.18], "O8": [5.04, 8.09, 9.3], "O9": [9.36, 8.62, 0.98], "O10": [10.92, 0.62, 6.37], "O11": [7.13, 5.08, 9.16], "O12": [0.29, 8.32, 0.13], "O13": [6.18, 2.17, 6.28], "O14": [11.46, 4.52, 8.47], "O15": [6.84, 6.25, 6.73], "O16": [9.42, 6.23, 2.07], "O17": [9.95, 2.42, 8.13], "O18": [7.97, 3.73, 5.26], "O19": [4.25, 6.67, 6.3], "O20": [4.4, 7.66, 2.12], "O21": [3.64, 11.32, 11.55], "O22": [7.16, 9.54, 8.37], "O23": [1.06, 10.72, 11.32], "O24": [9.03, 8.34, 3.58], "O25": [0.81, 1.28, 8.5], "O26": [10.84, 4.31, 1.14], "O27": [2.21, 3.88, 9.85], "O28": [11.27, 8.5, 5.04], "O29": [9.69, 3.98, 3.41], "O30": [7.28, 8.12, 10.61], "O31": [9.84, 0.25, 11.17], "O32": [7.1, 7.46, 2.0], "O33": [9.38, 9.54, 9.69], "O34": [6.67, 11.41, 4.75], "O35": [1.03, 6.26, 1.43], "O36": [5.77, 2.05, 1.22], "O37": [2.91, 9.65, 0.79], "O38": [0.55, 5.64, 10.83], "O39": [10.62, 11.47, 8.32], "O40": [3.7, 2.53, 2.79], "O41": [3.81, 9.52, 7.5], "O42": [4.88, 0.26, 3.14], "O43": [10.87, 10.9, 0.81], "O44": [11.3, 9.16, 2.58], "O45": [2.97, 0.24, 9.46], "O46": [2.83, 4.79, 7.46], "O47": [3.2, 2.32, 7.94], "O48": [2.83, 7.27, -0.07], "O49": [8.33, 0.5, 6.56], "O50": [5.54, 6.06, 10.92], "O51": [5.14, 8.74, -0.09], "O52": [2.07, 9.24, 5.57], "O53": [10.55, 3.68, 5.95], "O54": [6.18, 2.53, 3.71], "O55": [4.28, 10.4, 4.9], "O56": [2.76, 7.27, 8.41], "O57": [4.34, 1.89, 10.96], "O58": [8.51, 7.28, 8.47], "O59": [1.81, 7.33, 3.75], "O60": [1.57, 6.69, 6.22], "O61": [5.64, 11.17, 9.85], "O62": [9.91, 10.68, 4.3], "O63": [0.06, 3.0, 11.02], "O64": [4.72, 4.18, 9.17], "O65": [2.75, 4.99, 2.92], "O66": [5.87, 7.0, 4.3], "O67": [11.7, 5.56, 3.37], "O68": [1.82, 3.33, 1.11], "O69": [5.49, 4.56, 5.28], "O70": [2.43, 0.01, 6.89], "O71": [6.23, 3.59, 11.29], "O72": [4.28, 4.17, 0.85], "Si73": [10.28, 3.91, 7.55], "Si74": [9.55, 11.15, 9.48], "Si75": [2.54, 10.13, 11.44], "Si76": [1.23, 6.99, 0.02], "Si77": [10.85, 9.31, 1.02], "Si78": [2.36, 0.97, 8.18], "Si79": [3.82, 8.29, 0.74], "Si80": [5.73, 7.65, 10.69], "Si81": [1.28, 7.89, 5.18], "Si82": [9.57, 0.42, 5.51], "Si83": [10.37, 9.19, 3.91], "Si84": [8.11, 8.6, 9.3], "Si85": [7.85, 5.89, 7.96], "Si86": [3.59, 8.6, 8.82], "Si87": [5.63, 6.13, 5.65], "Si88": [6.75, 11.07, 8.69], "Si89": [8.7, 7.67, 2.13], "Si90": [5.91, 4.7, 10.13], "Si91": [0.65, 4.19, 10.08], "Si92": [2.87, 6.34, 7.09], "Si93": [5.47, 10.8, 3.89], "Si94": [10.89, 1.11, 7.92], "Si95": [5.82, 7.87, 2.92], "Si96": [3.24, 10.19, 6.12], "Si97": [6.72, 0.65, 6.44], "Si98": [4.03, 0.35, 10.66], "Si99": [0.32, 3.05, 0.6], "Si100": [9.45, 3.27, 4.8], "Si101": [10.43, 5.05, 2.49], "Si102": [1.47, 5.98, 2.95], "Si103": [3.26, 3.78, 8.63], "Si104": [3.12, 3.77, 1.92], "Si105": [5.14, 1.8, 2.71], "Si106": [6.44, 3.27, 5.12], "Si107": [11.2, 0.36, 0.21], "Cr108": [5.29, 3.13, 0.09]}}, "gap_in_hse06_ev": 7.48, "gap_in_r2scan_ev": 6.37, "levels": [{"charges": "+2/+1", "above_valence_edge_in_hse06_ev": -0.58, "below_conduction_edge_in_hse06_ev": 8.06, "above_valence_edge_in_r2scan_ev": -0.8, "notes_on_hse06": ["Here it lies below the valence edge, so charge +2 is at best metastable."]}, {"charges": "+1/0", "above_valence_edge_in_hse06_ev": 1.35, "below_conduction_edge_in_hse06_ev": 6.13, "above_valence_edge_in_r2scan_ev": 1.03}, {"charges": "0/−1", "above_valence_edge_in_hse06_ev": 4.03, "below_conduction_edge_in_hse06_ev": 3.45, "above_valence_edge_in_r2scan_ev": 3.54}, {"charges": "−1/−2", "above_valence_edge_in_hse06_ev": 7.15, "below_conduction_edge_in_hse06_ev": 0.32, "above_valence_edge_in_r2scan_ev": 6.53}], "vertical_levels": [{"from_charge": "+2", "to_charge": "+1", "above_valence_edge_in_hse06_ev": 0.59, "below_conduction_edge_in_hse06_ev": 6.89}, {"from_charge": "+1", "to_charge": "0", "above_valence_edge_in_hse06_ev": 2.55, "below_conduction_edge_in_hse06_ev": 4.92}, {"from_charge": "0", "to_charge": "+1", "above_valence_edge_in_hse06_ev": 0.2, "below_conduction_edge_in_hse06_ev": 7.27}, {"from_charge": "0", "to_charge": "−1", "above_valence_edge_in_hse06_ev": 5.64, "below_conduction_edge_in_hse06_ev": 1.83}, {"from_charge": "−1", "to_charge": "0", "above_valence_edge_in_hse06_ev": 2.52, "below_conduction_edge_in_hse06_ev": 4.95}, {"from_charge": "−1", "to_charge": "−2", "above_valence_edge_in_hse06_ev": 8.62, "below_conduction_edge_in_hse06_ev": -1.15, "notes_on_hse06": ["Here it lies within the conduction band."]}, {"from_charge": "−2", "to_charge": "−1", "above_valence_edge_in_hse06_ev": 5.67, "below_conduction_edge_in_hse06_ev": 1.81}], "u_by_charge_in_hse06_ev": {"+1": 1.93, "0": 2.68, "−1": 3.13}, "states_in_hse06": [{"charge": "+2", "unpaired_electrons": 0, "formation_energy_in_r2scan_ev": 3.31, "correction_included_in_hse06_ev": 1.73, "bonds_of_the_added_Cr": "O at 1.62, O at 1.63, O at 1.64, O at 1.65 Å", "other_minima": [{"uncorrected_energy_over_this_in_hse06_ev": 0.28, "unpaired_electrons": 2, "carriers": "some trapped elsewhere in the film"}], "unpaired_electrons_tried_in_either_method": [0, 2], "starts": {"HSE06": 2, "r²SCAN": 15}, "largest_force_ev_per_angstrom": 0.033, "relaxed_positions_of_atoms_that_moved_over_0.15_angstrom": {"O29": [9.79, 3.84, 3.32], "Si90": [5.9, 4.79, 10.0], "Si104": [2.95, 3.71, 2.03], "Si105": [5.08, 1.75, 2.89]}}, {"charge": "+1", "unpaired_electrons": 1, "carriers": "on or beside the defect", "lowest_of_the_charges_tried_at_fermi_levels": "below 1.35 eV", "formation_energy_in_r2scan_ev": 2.52, "correction_included_in_hse06_ev": 0.47, "bonds_of_the_added_Cr": "O at 1.68, O at 1.69, O at 1.69, O at 1.69 Å", "atoms_with_most_spin": [{"atom": "Cr108", "spin": 0.96}], "unpaired_electrons_tried_in_either_method": [1], "starts": {"HSE06": 1, "r²SCAN": 8}, "largest_force_ev_per_angstrom": 0.038, "relaxed_positions_of_atoms_that_moved_over_0.15_angstrom": {"O57": [4.19, 1.95, 11.05], "O61": [5.69, 11.32, 9.9], "O72": [4.35, 4.18, 1.02], "Si105": [5.06, 1.74, 2.83]}}, {"charge": "0", "unpaired_electrons": 2, "carriers": "on or beside the defect", "lowest_of_the_charges_tried_at_fermi_levels": "above 1.35 eV and below 4.03 eV", "formation_energy_in_r2scan_ev": 3.54, "bonds_of_the_added_Cr": "O at 1.74, O at 1.75, O at 1.76, O at 1.77 Å", "atoms_with_most_spin": [{"atom": "Cr108", "spin": 1.82}], "unpaired_electrons_tried_in_either_method": [0, 2], "starts": {"HSE06": 1, "r²SCAN": 10}, "largest_force_ev_per_angstrom": 0.023, "relaxed_positions_of_atoms_that_moved_over_0.15_angstrom": {"O36": [5.74, 1.89, 1.27], "O71": [6.38, 3.65, 11.17], "O72": [4.31, 4.23, 1.02]}}, {"charge": "−1", "unpaired_electrons": 3, "carriers": "on or beside the defect", "lowest_of_the_charges_tried_at_fermi_levels": "above 4.03 eV and below 7.15 eV", "formation_energy_in_r2scan_ev": 7.08, "correction_included_in_hse06_ev": 0.36, "bonds_of_the_added_Cr": "O at 1.84, O at 1.85, O at 1.88, O at 1.88 Å", "atoms_with_most_spin": [{"atom": "Cr108", "spin": 2.77}], "unpaired_electrons_tried_in_either_method": [1, 3], "starts": {"HSE06": 1, "r²SCAN": 14}, "largest_force_ev_per_angstrom": 0.038, "relaxed_positions_of_atoms_that_moved_over_0.15_angstrom": {"O11": [7.06, 5.3, 8.94], "O15": [6.97, 6.39, 6.53], "O36": [5.6, 1.65, 1.37], "O40": [3.53, 2.43, 2.9], "O41": [3.6, 9.45, 7.52], "O42": [4.63, 0.17, 3.39], "O50": [5.48, 6.09, 10.78], "O52": [1.92, 9.32, 5.5], "O54": [6.01, 2.45, 3.79], "O55": [4.31, 10.16, 5.04], "O56": [2.84, 7.14, 8.5], "O58": [8.59, 7.39, 8.35], "O64": [4.74, 4.22, 9.03], "O71": [6.49, 3.7, 11.01], "O72": [4.44, 4.18, 1.15], "Si85": [7.9, 6.02, 7.8], "Si90": [5.95, 4.75, 9.97], "Si93": [5.43, 10.71, 4.02], "Si105": [4.96, 1.66, 2.81], "Cr108": [5.58, 3.11, 0.17]}}, {"charge": "−2", "unpaired_electrons": 4, "carriers": "on or beside the defect", "lowest_of_the_charges_tried_at_fermi_levels": "above 7.15 eV", "formation_energy_in_r2scan_ev": 13.62, "correction_included_in_hse06_ev": 1.57, "bonds_of_the_added_Cr": "O at 1.97, O at 1.98, O at 2.00, O at 2.06 Å", "atoms_with_most_spin": [{"atom": "Cr108", "spin": 3.71}], "unpaired_electrons_tried_in_either_method": [0, 2, 4], "starts": {"HSE06": 1, "r²SCAN": 15}, "largest_force_ev_per_angstrom": 0.027, "relaxed_positions_of_atoms_that_moved_over_0.15_angstrom": {"O8": [5.04, 8.26, 9.22], "O11": [6.97, 5.43, 8.88], "O15": [7.03, 6.38, 6.44], "O21": [3.55, 11.39, 11.41], "O30": [7.29, 8.07, 10.47], "O34": [6.61, 11.32, 4.88], "O36": [5.46, 1.53, 1.34], "O40": [3.52, 2.46, 3.0], "O41": [3.53, 9.41, 7.47], "O42": [4.56, 0.17, 3.46], "O45": [3.04, 0.13, 9.33], "O50": [5.39, 6.12, 10.73], "O52": [1.87, 9.36, 5.46], "O54": [6.04, 2.4, 3.75], "O55": [4.3, 10.09, 5.03], "O56": [2.86, 7.11, 8.5], "O57": [4.55, 1.87, 10.62], "O58": [8.64, 7.39, 8.29], "O60": [1.66, 6.81, 6.27], "O61": [5.61, 10.99, 9.86], "O64": [4.74, 4.24, 8.98], "O65": [2.59, 4.88, 3.19], "O66": [5.79, 6.96, 4.18], "O67": [11.56, 5.69, 3.37], "O68": [1.96, 3.41, 1.13], "O71": [6.57, 3.8, 10.97], "O72": [4.5, 4.35, 1.39], "Si85": [7.9, 6.03, 7.77], "Si90": [5.93, 4.78, 9.96], "Si93": [5.41, 10.69, 4.02], "Si99": [0.48, 3.07, 0.64], "Si104": [3.23, 3.8, 2.12], "Si105": [4.91, 1.64, 2.8], "Cr108": [5.62, 3.12, 0.18]}}], "notes_on_the_results": {"warnings": ["HSE06 often shares a hole between two O in silica, as at five of our six sites of Al there, where spin resonance finds it on one."]}}